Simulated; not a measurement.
{"formula": "Pd6AuZn3", "space_group": "P2_1/m", "property": "Bader charges", "method": {"name": "r²SCAN, with Bader's analysis of the density", "program": "our DFT code", "known_error": "In our tests on over 100 crystals, our DFT code's and VASP's mean charges of an element differed by 0.01 e in the median, and by about 0.3 e at most, in perchlorates, where our DFT code's match a calculation with all the electrons."}, "notes": ["Sites are numbered by element in the order of the structure's list, and are given only where an element's atoms differ by 0.05 e or more.", "A Bader charge is not an oxidation state: in a salt it's usually smaller, and in an alloy it also counts how the atoms share the space.", "Our own script averages the atoms' charges, and gives any maximum of the density on a bond between two like atoms of a non-metal or metalloid to those atoms.", "Electrons between the atoms, as in an electride, count as an atom's unless the density has a maximum there.", "The values leave out spin–orbit coupling."], "values": {"mean_charges_e": {"Pd": -0.23, "Au": -0.16, "Zn": 0.52}, "charges_of_unlike_sites_e": {"Pd1": -0.36, "Pd2": -0.21, "Pd3": -0.11, "Pd4": -0.22, "Pd5": -0.21, "Pd6": -0.29}, "mean_basin_volumes_Å3": {"Pd": 15.9, "Au": 17.8, "Zn": 10.9}}, "structure": {"cell": {"a": 7.98, "b": 4.135, "c": 8.952, "beta": 98.52}, "sites": [["Pd", "2e", 0.0395, 0.25, 0.4002], ["Pd", "2e", 0.225, 0.25, 0.9831], ["Pd", "2e", 0.3488, 0.25, 0.2908], ["Pd", "2e", 0.4334, 0.25, 0.5928], ["Pd", "2e", 0.6776, 0.25, 0.2218], ["Pd", "2e", 0.871, 0.25, 0.809], ["Au", "2e", 0.5503, 0.25, 0.9012], ["Zn", "2e", 0.1459, 0.25, 0.6894], ["Zn", "2e", 0.7437, 0.25, 0.5235], ["Zn", "2e", 0.9529, 0.25, 0.1047]], "relaxed_in": "r²SCAN", "starting_structure": "a calculated one from the Alexandria database"}, "ground_state": {"method": "r²SCAN", "program": "our DFT code", "energy_above_hull_meV_per_atom": 14, "magnetic_order": "none"}, "run_times": {"this_property": ["Our DFT code, r²SCAN single point with Bader charges (20 atoms, 294 k-points): 70 s on 16 vCPUs (Intel Xeon)."]}}